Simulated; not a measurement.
{"formula": "C12H22Er2O23", "space_group": "P1", "property": "Bader charges", "method": {"name": "r²SCAN+rVV10, with Bader's analysis of the density", "program": "our DFT code", "known_error": "In our tests on ten compounds of lanthanides with 4f in the core, our DFT code's charge on the lanthanide was 0.03 to 0.08 e higher than VASP's, and no other element's differed by more."}, "notes": ["Sites are numbered by element in the order of the structure's list, and are given only where an element's atoms differ by 0.05 e or more.", "A Bader charge is not an oxidation state: in a salt it's usually smaller, and in an alloy it also counts how the atoms share the space.", "Our own script averages the atoms' charges, and gives any maximum of the density on a bond between two like atoms of a non-metal or metalloid to those atoms.", "The remaining notes are on the crystal's structure and ground state.", "Er is calculated as trivalent, with its 4f electrons held in the core, so their moment and levels are left out. Its PAW file is pslibrary's, regenerated with an added f projector that was set by agreement with VASP.", "The gap in r²SCAN+rVV10 is usually too narrow, but the 4f levels that are left out, above all Pr's and Tb's, can really lie inside a wide gap, and make the real one narrower still."], "structure": {"cell": {"a": 5.925, "b": 7.285, "c": 12.824, "alpha": 102.27, "beta": 101, "gamma": 91.17}, "sites": [["Er", "1a", 0.0026, 0.005, -0.0035], ["Er", "1a", 0.0387, 0.6332, 0.3601], ["H", "1a", -0.0712, 0.4041, 0.7618], ["H", "1a", 0.218, 0.663, 0.8968], ["H", "1a", 0.1688, 0.0529, 0.4369], ["H", "1a", 0.1973, 0.0479, 0.7483], ["H", "1a", 0.2951, 0.1766, 0.6148], ["H", "1a", 0.2193, 0.822, 0.1622], ["H", "1a", 0.2882, 0.351, 0.5554], ["H", "1a", 0.4141, 0.8339, 0.9518], ["H", "1a", 0.3737, 0.7743, 0.7452], ["H", "1a", 0.5014, 0.1045, 0.4125], ["H", "1a", 0.5263, 0.1453, 0.2395], ["H", "1a", 0.5248, 0.5843, 0.1156], ["H", "1a", 0.5731, 0.4307, 0.94], ["H", "1a", 0.6182, 0.5122, 0.3996], ["H", "1a", 0.7371, 0.213, 0.6157], ["H", "1a", 0.659, 0.7008, 0.6304], ["H", "1a", 0.8321, 0.3252, 0.191], ["H", "1a", 0.8045, 0.9275, 0.5665], ["H", "1a", 0.9657, 0.288, 0.5942], ["H", "1a", 0.7719, 0.4328, 0.4943], ["H", "1a", 0.8771, 0.5846, 0.8387], ["H", "1a", 0.922, 0.3682, 0.9284], ["C", "1a", 0.1749, 0.2043, 0.2474], ["C", "1a", 0.2223, 0.7554, 0.5787], ["C", "1a", 0.3676, 0.0684, 0.2421], ["C", "1a", 0.3855, 0.8547, 0.683], ["C", "1a", 0.4014, 0.9945, 0.3474], ["C", "1a", 0.5152, 0.1911, 0.0052], ["C", "1a", 0.5335, 0.8162, 0.3432], ["C", "1a", 0.6323, 0.8485, 0.6641], ["C", "1a", 0.66, 0.3662, 0.0053], ["C", "1a", 0.6855, 0.5134, 0.1135], ["C", "1a", 0.7959, 0.9046, 0.774], ["C", "1a", 0.8779, 0.6547, 0.1135], ["O", "1a", -0.0012, 0.1629, 0.1709], ["O", "1a", 0.056, 0.6686, 0.188], ["O", "1a", 0.0527, 0.837, 0.5377], ["O", "1a", 0.1851, 0.9558, 0.3728], ["O", "1a", 0.1954, 0.3432, 0.3249], ["O", "1a", 0.2163, 0.2288, 0.554], ["O", "1a", 0.2521, 0.7985, 0.9178], ["O", "1a", 0.2652, 0.5934, 0.5318], ["O", "1a", 0.3071, 0.2086, 0.0091], ["O", "1a", 0.3082, 0.9261, 0.1452], ["O", "1a", 0.3401, 0.0449, 0.72], ["O", "1a", 0.4269, 0.6724, 0.3541], ["O", "1a", 0.6165, 0.0408, 0.0009], ["O", "1a", 0.6598, 0.9615, 0.5901], ["O", "1a", 0.7399, 0.4381, 0.2076], ["O", "1a", 0.7385, 0.8243, 0.3319], ["O", "1a", 0.7742, 0.8034, 0.8409], ["O", "1a", 0.772, 0.4709, 0.4258], ["O", "1a", 0.8216, 0.3307, 0.6171], ["O", "1a", 0.8551, 0.7421, 0.0391], ["O", "1a", 0.8785, 0.3104, 0.9867], ["O", "1a", 0.9401, 0.0435, 0.799], ["O", "1a", 0.9713, 0.4752, 0.8377]], "relaxed_in": "r²SCAN+rVV10", "starting_structure": "a measured one from the Crystallography Open Database"}, "values": {"mean_charges_e": {"Er": 2.32, "H": 0.49, "C": 1.13, "O": -1.26}, "charges_of_unlike_sites_e": {"H1": 0.63, "H2": 0.63, "H3": 0.65, "H4": 0.64, "H5": 0.64, "H6": 0.64, "H7": 0.64, "H8": 0.65, "H9": 0.1, "H10": 0.08, "H11": 0.1, "H12": 0.09, "H13": 0.07, "H14": 0.65, "H15": 0.62, "H16": 0.08, "H17": 0.64, "H18": 0.64, "H19": 0.63, "H20": 0.63, "H21": 0.63, "H22": 0.66, "C1": 1.74, "C2": 1.69, "C3": 0.52, "C4": 0.53, "C5": 0.51, "C6": 1.76, "C7": 1.76, "C8": 0.54, "C9": 0.52, "C10": 0.53, "C11": 1.7, "C12": 1.75, "O1": -1.28, "O2": -1.28, "O3": -1.29, "O4": -1.21, "O5": -1.29, "O6": -1.25, "O7": -1.27, "O8": -1.28, "O9": -1.29, "O10": -1.21, "O11": -1.18, "O12": -1.27, "O13": -1.27, "O14": -1.19, "O15": -1.21, "O16": -1.29, "O17": -1.28, "O18": -1.28, "O19": -1.26, "O20": -1.29, "O21": -1.22, "O22": -1.28, "O23": -1.25}, "mean_basin_volumes_Å3": {"Er": 11.9, "H": 3.0, "C": 5.4, "O": 15.4}}, "ground_state": {"method": "r²SCAN+rVV10", "program": "our DFT code", "energy_above_hull_meV_per_atom": 96, "magnetic_order_without_4f_moments": "none"}, "notes_on_the_results": {"notes": ["The basins leave out 4% of the cell, where the density is under 0.001 electrons per bohr³."]}, "run_times": {"this_property": ["Our DFT code, r²SCAN+rVV10 single point with Bader charges (59 atoms, 90 k-points): 77 s on 16 vCPUs (AMD EPYC)."]}}